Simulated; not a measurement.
{"material": "amorphous Si₀.₆La₀.₄O₁.₈ on Ge", "family": "amorphous insulators on silicon, germanium and other cubic channels", "design": {"channel": "Ge", "host": "Si", "guest": "La", "share": 0.4, "nitrogen": 0}, "what": "one periodic stack of amorphous Si₀.₆La₀.₄O₁.₈ and Ge(001), with two interfaces", "formula": "La18Ge88O97Si27", "method": "A stack is periodic, with two abrupt interfaces on Ge(001), and has no native oxide, interlayer, hydrogen or fixed charge. The insulator has just enough extra anions to take the electrons of the faces' cut bonds. The insulator was melted and quenched between the faces by the learned potential PET-MAD, with every mass set to 25 u, under restraints that keep the channel whole, its back bonds free of anions, the anions apart and the film unpolarised. Then r²SCAN relaxed it for up to about eight steps at one k-point, with the channel's inner planes held, and lined up the two sides by the potentials at their atoms. The insulator's edges are medians over 6 cells of the glass alone, which PET-MAD quenched and r²SCAN relaxed. They are from PBE0 with 1/ε∞ of exact exchange, in one snapshot of PET-MAD's zero-point and 300 K vibrations. The channel's edges are HSE06's at r²SCAN's lattice, with the valence edge raised as spin–orbit coupling raises r²SCAN's. The code is our DFT code, but for the channel's lattice and spin–orbit shift and the glass's ε∞, which are VASP's.", "check_against_measurements": {"summary": "This method failed its check, against internal photoemission from one group on 12 channels and photoemission from seven groups on silicon. Between channels, a change in the insulator's conduction edge over the channel's valence edge was 0.68 eV off (root mean square), where 0.5 was allowed and predicting no change gives 0.70. A change of insulator was 0.69 eV off for electrons, against 0.64, and 0.87 for holes, against 0.92. Without silica, both were about twice as far off as predicting no change. Against internal photoemission, the conduction edges of insulators other than silica lay 0.5 eV too low on silicon, on average, and 0.5 eV too high on germanium. Barriers for holes were 0.7 eV too high on average, and Al₂O₃'s and HfO₂'s on silicon 0.9 to 2.3 eV too high. Nine of the alloy channels weren't compared, SiGe among them. The channel's gap, which the barrier for electrons subtracts, is unchecked, as are the density, the permittivity and the bonds.", "properties": {}}, "caveats": ["The potential feels no long-range field, and it sets where the ions near the interface end up, and so the interface's dipole. Melting eight pairs again in r²SCAN moved their mean barriers by up to 0.7 eV, and the standard errors leave that out.", "A stack has a gap if r²SCAN gives it over 0.3 eV at its one k-point. The others are averaged in, and the mean is unsound if they are the majority.", "By our own rule, a cell is partly crystallised if its cations' strongest Bragg peak is over half a perfect crystal's. Glassy ones have 0.15 to 0.4 of it, and some lie between.", "The hybrid's gaps of these glasses can miss those of real films by about 2 eV either way. Silica's is 9.9 eV against a measured 8.9 (Afanas'ev and Stesmans, 2000)."], "this_stack": {"electron_barrier_ev": 3.688, "hole_barrier_ev": 3.048, "r2scan_gap_at_one_k_point_ev": 0.577}, "mean_of_all_stacks": {"electron_barrier_ev": 3.525, "hole_barrier_ev": 3.211, "percent_with_a_gap": 100.0}, "partly_crystallised": false, "strongest_bragg_peak_of_the_cations": 0.185, "mean_atom_of_the_channel_faces": {"bonds_to_insulator_anions": 2.062, "bonds_to_insulator_cations": 0.0, "bonds_along_the_face": 0.0, "share_with_under_four_bonds": 0.062}, "largest_force_left_ev_angstrom": 0.175, "quench_ps": 14.1, "structure_from_learned_potential": {"lattice_angstrom": [[11.361, 0.0, 0.0], [0.0, 11.361, 0.0], [0.0, 0.0, 33.53]], "sites_fractional": [["Ge", 0.0234, 0.008, 0.4131], ["Ge", 0.2371, 0.2255, 0.4222], ["Ge", 0.0226, 0.5232, 0.4272], ["Ge", 0.2475, 0.733, 0.4169], ["Ge", 0.5184, 0.99, 0.4472], ["Ge", 0.7961, 0.2865, 0.4219], ["Ge", 0.5219, 0.5062, 0.4138], ["Ge", 0.7285, 0.7284, 0.4214], ["Ge", 0.1309, 0.3809, 0.3839], ["Ge", 0.402, 0.1166, 0.3884], ["Ge", 0.1426, 0.8747, 0.3752], ["Ge", 0.3805, 0.6196, 0.3759], ["Ge", 0.6416, 0.3698, 0.3775], ["Ge", 0.8766, 0.127, 0.3792], ["Ge", 0.6177, 0.8874, 0.3864], ["Ge", 0.8836, 0.6266, 0.3825], ["Ge", 0.0046, 0.2559, 0.3397], ["Ge", 0.2659, 0.0115, 0.3393], ["Ge", 0.0026, 0.7523, 0.3389], ["Ge", 0.2488, 0.4976, 0.338], ["Ge", 0.5021, 0.2481, 0.3403], ["Ge", 0.7463, 0.9994, 0.3404], ["Ge", 0.5054, 0.7568, 0.3396], ["Ge", 0.7585, 0.5059, 0.3382], ["Ge", 0.125, 0.125, 0.2965], ["Ge", 0.375, 0.375, 0.2965], ["Ge", 0.125, 0.625, 0.2965], ["Ge", 0.375, 0.875, 0.2965], ["Ge", 0.625, 0.125, 0.2965], ["Ge", 0.875, 0.375, 0.2965], ["Ge", 0.625, 0.625, 0.2965], ["Ge", 0.875, 0.875, 0.2965], ["Ge", 0.0, 0.0, 0.2541], ["Ge", 0.25, 0.25, 0.2541], ["Ge", 0.0, 0.5, 0.2541], ["Ge", 0.25, 0.75, 0.2541], ["Ge", 0.5, 0.0, 0.2541], ["Ge", 0.75, 0.25, 0.2541], ["Ge", 0.5, 0.5, 0.2541], ["Ge", 0.75, 0.75, 0.2541], ["Ge", 0.125, 0.375, 0.2118], ["Ge", 0.375, 0.125, 0.2118], ["Ge", 0.125, 0.875, 0.2118], ["Ge", 0.375, 0.625, 0.2118], ["Ge", 0.625, 0.375, 0.2118], ["Ge", 0.875, 0.125, 0.2118], ["Ge", 0.625, 0.875, 0.2118], ["Ge", 0.875, 0.625, 0.2118], ["Ge", 0.0, 0.25, 0.1694], ["Ge", 0.25, 0.0, 0.1694], ["Ge", 0.0, 0.75, 0.1694], ["Ge", 0.25, 0.5, 0.1694], ["Ge", 0.5, 0.25, 0.1694], ["Ge", 0.75, 0.0, 0.1694], ["Ge", 0.5, 0.75, 0.1694], ["Ge", 0.75, 0.5, 0.1694], ["Ge", 0.125, 0.125, 0.1271], ["Ge", 0.375, 0.375, 0.1271], ["Ge", 0.125, 0.625, 0.1271], ["Ge", 0.375, 0.875, 0.1271], ["Ge", 0.625, 0.125, 0.1271], ["Ge", 0.875, 0.375, 0.1271], ["Ge", 0.625, 0.625, 0.1271], ["Ge", 0.875, 0.875, 0.1271], ["Ge", 0.9971, 0.0027, 0.0834], ["Ge", 0.2567, 0.2452, 0.0818], ["Ge", 0.0047, 0.4948, 0.0839], ["Ge", 0.2538, 0.7481, 0.0843], ["Ge", 0.4966, 0.9985, 0.083], ["Ge", 0.752, 0.2486, 0.0837], ["Ge", 0.4992, 0.4955, 0.0845], ["Ge", 0.7609, 0.7439, 0.0848], ["Ge", 0.1334, 0.3762, 0.0404], ["Ge", 0.3656, 0.1085, 0.035], ["Ge", 0.1253, 0.8741, 0.044], ["Ge", 0.3676, 0.6107, 0.0427], ["Ge", 0.6202, 0.3652, 0.0418], ["Ge", 0.8741, 0.1284, 0.0388], ["Ge", 0.6307, 0.8685, 0.0461], ["Ge", 0.8852, 0.6176, 0.0404], ["Ge", 0.0259, 0.237, 0.9977], ["Ge", 0.2129, 0.9945, 0.9906], ["Ge", 0.0329, 0.7328, 0.9987], ["Ge", 0.2353, 0.5106, 0.9919], ["Ge", 0.5222, 0.215, 0.9987], ["Ge", 0.7386, 0.998, 0.0005], ["Ge", 0.5241, 0.7188, 0.0094], ["Ge", 0.738, 0.5028, 0.0018], ["O", 0.2826, 0.8055, 0.6683], ["O", 0.1771, 0.7626, 0.732], ["O", 0.5925, 0.6401, 0.6846], ["O", 0.1955, 0.9319, 0.944], ["O", 0.3996, 0.6015, 0.5073], ["O", 0.8536, 0.149, 0.9123], ["O", 0.1697, 0.4863, 0.9398], ["O", 0.0344, 0.2986, 0.9481], ["O", 0.2679, 0.5713, 0.8567], ["O", 0.2487, 0.4275, 0.5921], ["O", 0.0853, 0.3514, 0.8778], ["Si", 0.4967, 0.4964, 0.5043], ["Si", 0.1031, 0.2994, 0.6605], ["O", 0.791, 0.446, 0.6653], ["O", 0.7536, 0.8298, 0.6895], ["Si", 0.5422, 0.8307, 0.5583], ["O", 0.1044, 0.6949, 0.6102], ["Si", 0.2506, 0.5543, 0.8095], ["O", 0.2444, 0.2494, 0.4742], ["O", 0.6577, 0.0633, 0.462], ["O", 0.7821, 0.9375, 0.9542], ["O", 0.7393, 0.6606, 0.7449], ["O", 0.021, 0.5322, 0.48], ["O", 0.0433, 0.8352, 0.6699], ["O", 0.1215, 0.6501, 0.4246], ["Si", 0.3961, 0.3588, 0.9356], ["O", 0.088, 0.0979, 0.9823], ["La", 0.496, 0.588, 0.8595], ["O", 0.1151, 0.3065, 0.5357], ["O", 0.8376, 0.0425, 0.6336], ["O", 0.0162, 0.0996, 0.7571], ["O", 0.0259, 0.4827, 0.5673], ["Si", 0.5706, 0.2343, 0.8317], ["La", 0.1197, 0.247, 0.815], ["O", 0.7239, 0.9652, 0.857], ["O", 0.873, 0.5642, 0.8033], ["O", 0.9104, 0.5102, 0.7301], ["O", 0.9506, 0.6514, 0.8764], ["O", 0.6331, 0.1089, 0.9831], ["O", 0.4815, 0.3923, 0.5354], ["Si", 0.8683, 0.6158, 0.7584], ["La", 0.3096, 0.6927, 0.6083], ["O", 0.992, 0.0062, 0.8512], ["O", 0.5569, 0.7922, 0.8369], ["O", 0.5775, 0.2665, 0.7186], ["O", 0.4943, 0.1307, 0.853], ["O", 0.7915, 0.7603, 0.8322], ["O", 0.6582, 0.1748, 0.5362], ["O", 0.9722, 0.9029, 0.5362], ["Si", 0.9931, 0.7328, 0.6377], ["O", 0.9467, 0.6228, 0.6635], ["Si", 0.1719, 0.8525, 0.6931], ["La", 0.0253, 0.6993, 0.5447], ["O", 0.3052, 0.779, 0.4632], ["O", 0.798, 0.4783, 0.9542], ["O", 0.5813, 0.9614, 0.57], ["La", 0.6462, 0.0879, 0.9079], ["O", 0.4481, 0.3321, 0.625], ["O", 0.0246, 0.4075, 0.6753], ["La", 0.3926, 0.3266, 0.759], ["O", 0.9005, 0.7842, 0.606], ["Si", 0.1901, 0.1956, 0.5157], ["Si", 0.7196, 0.6667, 0.5136], ["Si", 0.5539, 0.9237, 0.7589], ["O", 0.6437, 0.6296, 0.9887], ["O", 0.0772, 0.2868, 0.6126], ["Si", 0.6822, 0.853, 0.8304], ["Si", 0.9773, 0.0063, 0.5039], ["La", 0.9767, 0.9933, 0.9234], ["O", 0.3793, 0.7468, 0.8962], ["O", 0.4338, 0.932, 0.7825], ["O", 0.6111, 0.6273, 0.4261], ["O", 0.4549, 0.7969, 0.9704], ["O", 0.362, 0.5359, 0.6494], ["La", 0.5929, 0.4322, 0.6738], ["Si", 0.1179, 0.3804, 0.5781], ["Si", 0.1266, 0.1163, 0.7272], ["Si", 0.6701, 0.7342, 0.7095], ["O", 0.85, 0.0763, 0.5108], ["O", 0.1683, 0.9871, 0.7088], ["La", 0.8383, 0.0939, 0.8066], ["O", 0.98, 0.7767, 0.9509], ["O", 0.4519, 0.4446, 0.9038], ["Si", 0.3288, 0.4057, 0.6335], ["La", 0.7917, 0.9488, 0.5807], ["O", 0.8369, 0.6041, 0.5306], ["La", 0.3953, 0.6577, 0.7197], ["O", 0.6865, 0.25, 0.8599], ["O", 0.6788, 0.9149, 0.7848], ["O", 0.7626, 0.2621, 0.474], ["O", 0.4508, 0.8253, 0.52], ["O", 0.9586, 0.7271, 0.755], ["O", 0.6271, 0.5587, 0.5076], ["La", 0.1678, 0.6923, 0.9036], ["Si", 0.1132, 0.9509, 0.8339], ["O", 0.4824, 0.4402, 0.4592], ["Si", 0.0909, 0.7503, 0.7711], ["O", 0.086, 0.0975, 0.5091], ["O", 0.1662, 0.6587, 0.9826], ["O", 0.2969, 0.1568, 0.5433], ["O", 0.0768, 0.1796, 0.685], ["La", 0.7869, 0.6796, 0.9304], ["O", 0.8989, 0.394, 0.4373], ["O", 0.6697, 0.7685, 0.5434], ["O", 0.2259, 0.4195, 0.795], ["O", 0.1189, 0.1246, 0.4241], ["O", 0.777, 0.1314, 0.7348], ["O", 0.7586, 0.7393, 0.4732], ["Si", 0.6389, 0.1576, 0.7403], ["La", 0.8744, 0.9915, 0.6929], ["Si", 0.3457, 0.7345, 0.5074], ["O", 0.4927, 0.2542, 0.9477], ["O", 0.2377, 0.7323, 0.5386], ["O", 0.5014, 0.3507, 0.8179], ["O", 0.4463, 0.4694, 0.7199], ["O", 0.1397, 0.64, 0.7957], ["O", 0.3721, 0.599, 0.7881], ["O", 0.9234, 0.2592, 0.8257], ["La", 0.8642, 0.3368, 0.8877], ["O", 0.5002, 0.9394, 0.9101], ["La", 0.3871, 0.9448, 0.8485], ["O", 0.1748, 0.8595, 0.8642], ["Si", 0.7243, 0.1388, 0.4965], ["O", 0.2251, 0.197, 0.7478], ["O", 0.5559, 0.802, 0.7321], ["La", 0.9045, 0.4131, 0.5123], ["Si", 0.8438, 0.6309, 0.8451], ["Si", 0.9129, 0.4942, 0.6818], ["O", 0.2427, 0.3337, 0.6645], ["O", 0.6262, 0.1746, 0.7895], ["Si", 0.1443, 0.3557, 0.921], ["O", 0.2727, 0.2898, 0.9223], ["O", 0.0877, 0.8752, 0.7931], ["O", 0.2074, 0.0564, 0.8271], ["O", 0.9784, 0.9496, 0.4594], ["La", 0.4769, 0.2145, 0.5643], ["O", 0.4882, 0.7524, 0.5931], ["O", 0.5989, 0.7209, 0.9131], ["O", 0.7441, 0.5581, 0.8697], ["O", 0.5697, 0.0355, 0.7289], ["Si", 0.4856, 0.8029, 0.9229], ["O", 0.3661, 0.4239, 0.9783]]}, "structure_after_r2scan": {"lattice_angstrom": [[11.361, 0.0, 0.0], [0.0, 11.361, 0.0], [0.0, 0.0, 33.53]], "sites_fractional": [["Ge", 0.0169, 0.0088, 0.4137], ["Ge", 0.231, 0.222, 0.425], ["Ge", 0.0072, 0.5194, 0.4297], ["Ge", 0.2368, 0.7295, 0.4195], ["Ge", 0.5123, 0.9852, 0.453], ["Ge", 0.7843, 0.2862, 0.422], ["Ge", 0.5163, 0.5079, 0.4153], ["Ge", 0.7206, 0.734, 0.4232], ["Ge", 0.1242, 0.3793, 0.3842], ["Ge", 0.3981, 0.1106, 0.3877], ["Ge", 0.1359, 0.8728, 0.3771], ["Ge", 0.3766, 0.6245, 0.3779], ["Ge", 0.6323, 0.3703, 0.378], ["Ge", 0.8701, 0.1271, 0.3802], ["Ge", 0.6083, 0.8934, 0.3854], ["Ge", 0.8776, 0.6295, 0.3824], ["Ge", 0.0019, 0.2529, 0.3402], ["Ge", 0.261, 0.0077, 0.34], ["Ge", 0.0008, 0.7504, 0.3388], ["Ge", 0.2476, 0.4973, 0.3393], ["Ge", 0.4979, 0.2448, 0.34], ["Ge", 0.7444, 0.9984, 0.3401], ["Ge", 0.5039, 0.7555, 0.3398], ["Ge", 0.7545, 0.5041, 0.339], ["Ge", 0.125, 0.125, 0.2965], ["Ge", 0.375, 0.375, 0.2965], ["Ge", 0.125, 0.625, 0.2965], ["Ge", 0.375, 0.875, 0.2965], ["Ge", 0.625, 0.125, 0.2965], ["Ge", 0.875, 0.375, 0.2965], ["Ge", 0.625, 0.625, 0.2965], ["Ge", 0.875, 0.875, 0.2965], ["Ge", 0.0, 0.0, 0.2541], ["Ge", 0.25, 0.25, 0.2541], ["Ge", 0.0, 0.5, 0.2541], ["Ge", 0.25, 0.75, 0.2541], ["Ge", 0.5, 0.0, 0.2541], ["Ge", 0.75, 0.25, 0.2541], ["Ge", 0.5, 0.5, 0.2541], ["Ge", 0.75, 0.75, 0.2541], ["Ge", 0.125, 0.375, 0.2118], ["Ge", 0.375, 0.125, 0.2118], ["Ge", 0.125, 0.875, 0.2118], ["Ge", 0.375, 0.625, 0.2118], ["Ge", 0.625, 0.375, 0.2118], ["Ge", 0.875, 0.125, 0.2118], ["Ge", 0.625, 0.875, 0.2118], ["Ge", 0.875, 0.625, 0.2118], ["Ge", 0.0, 0.25, 0.1694], ["Ge", 0.25, 0.0, 0.1694], ["Ge", 0.0, 0.75, 0.1694], ["Ge", 0.25, 0.5, 0.1694], ["Ge", 0.5, 0.25, 0.1694], ["Ge", 0.75, 0.0, 0.1694], ["Ge", 0.5, 0.75, 0.1694], ["Ge", 0.75, 0.5, 0.1694], ["Ge", 0.125, 0.125, 0.1271], ["Ge", 0.375, 0.375, 0.1271], ["Ge", 0.125, 0.625, 0.1271], ["Ge", 0.375, 0.875, 0.1271], ["Ge", 0.625, 0.125, 0.1271], ["Ge", 0.875, 0.375, 0.1271], ["Ge", 0.625, 0.625, 0.1271], ["Ge", 0.875, 0.875, 0.1271], ["Ge", 0.9943, 0.0057, 0.0844], ["Ge", 0.2542, 0.2472, 0.0829], ["Ge", 0.0001, 0.4979, 0.085], ["Ge", 0.2509, 0.7502, 0.0854], ["Ge", 0.4937, 0.0021, 0.0841], ["Ge", 0.748, 0.2518, 0.0839], ["Ge", 0.4959, 0.4986, 0.0849], ["Ge", 0.7565, 0.7476, 0.0854], ["Ge", 0.1293, 0.3791, 0.0428], ["Ge", 0.3593, 0.1091, 0.0362], ["Ge", 0.1194, 0.8747, 0.0459], ["Ge", 0.3616, 0.6135, 0.0434], ["Ge", 0.6162, 0.3704, 0.0415], ["Ge", 0.8688, 0.1289, 0.0394], ["Ge", 0.6243, 0.8719, 0.047], ["Ge", 0.8778, 0.6198, 0.0414], ["Ge", 0.0252, 0.2357, 0.0017], ["Ge", 0.2069, 0.9893, 0.9923], ["Ge", 0.0215, 0.7381, 0.001], ["Ge", 0.222, 0.5148, 0.9946], ["Ge", 0.5111, 0.2211, 0.0013], ["Ge", 0.7267, 0.0047, 0.0018], ["Ge", 0.514, 0.7255, 0.0108], ["Ge", 0.7298, 0.5113, 0.0019], ["O", 0.2609, 0.8207, 0.674], ["O", 0.155, 0.7779, 0.7373], ["O", 0.5675, 0.6591, 0.687], ["O", 0.1893, 0.9276, 0.9461], ["O", 0.3811, 0.6003, 0.5093], ["O", 0.8287, 0.1668, 0.916], ["O", 0.1493, 0.4919, 0.9444], ["O", 0.025, 0.2955, 0.9521], ["O", 0.2442, 0.5784, 0.8614], ["O", 0.2264, 0.4221, 0.5897], ["O", 0.0639, 0.361, 0.8819], ["Si", 0.4851, 0.5012, 0.5064], ["Si", 0.0773, 0.3126, 0.6613], ["O", 0.7613, 0.4551, 0.6636], ["O", 0.7327, 0.8473, 0.6923], ["Si", 0.5228, 0.8458, 0.5582], ["O", 0.0839, 0.6957, 0.615], ["Si", 0.226, 0.5683, 0.814], ["O", 0.2403, 0.2449, 0.4768], ["O", 0.6442, 0.0532, 0.4723], ["O", 0.7685, 0.9453, 0.9553], ["O", 0.713, 0.6781, 0.7475], ["O", 0.997, 0.5432, 0.4814], ["O", 0.0213, 0.8425, 0.6736], ["O", 0.1306, 0.6196, 0.4219], ["Si", 0.3822, 0.3655, 0.9378], ["O", 0.089, 0.099, 0.9856], ["La", 0.4758, 0.5978, 0.862], ["O", 0.0962, 0.2943, 0.5365], ["O", 0.8096, 0.0574, 0.6339], ["O", 0.9927, 0.1218, 0.7611], ["O", 0.0043, 0.4784, 0.5656], ["Si", 0.5455, 0.2502, 0.8334], ["La", 0.0956, 0.2612, 0.817], ["O", 0.7025, 0.9784, 0.8597], ["O", 0.8448, 0.5746, 0.8042], ["O", 0.8714, 0.5155, 0.7304], ["O", 0.9162, 0.658, 0.8781], ["O", 0.6214, 0.1155, 0.9855], ["O", 0.481, 0.3964, 0.5377], ["Si", 0.8405, 0.6245, 0.7589], ["La", 0.293, 0.7088, 0.6139], ["O", 0.9684, 0.0226, 0.8548], ["O", 0.531, 0.8096, 0.8402], ["O", 0.5534, 0.2869, 0.72], ["O", 0.4711, 0.1445, 0.8545], ["O", 0.7627, 0.7724, 0.8331], ["O", 0.6721, 0.1819, 0.542], ["O", 0.9541, 0.9042, 0.5364], ["Si", 0.9715, 0.7416, 0.6409], ["O", 0.9143, 0.6351, 0.666], ["Si", 0.1468, 0.8654, 0.6977], ["La", 0.0109, 0.7032, 0.5487], ["O", 0.2768, 0.7763, 0.4676], ["O", 0.7862, 0.491, 0.9538], ["O", 0.5596, 0.9796, 0.5669], ["La", 0.622, 0.1022, 0.9093], ["O", 0.4232, 0.3254, 0.6253], ["O", 0.9962, 0.42, 0.6756], ["La", 0.3687, 0.3451, 0.7599], ["O", 0.8862, 0.7988, 0.608], ["Si", 0.1828, 0.1905, 0.518], ["Si", 0.7022, 0.6817, 0.5158], ["Si", 0.527, 0.943, 0.7612], ["O", 0.6345, 0.6381, 0.9906], ["O", 0.0508, 0.2912, 0.6139], ["Si", 0.6565, 0.8689, 0.8327], ["Si", 0.9723, 0.0056, 0.5038], ["La", 0.954, 0.0192, 0.9257], ["O", 0.3586, 0.7569, 0.8999], ["O", 0.4055, 0.9424, 0.7843], ["O", 0.6183, 0.6195, 0.4262], ["O", 0.439, 0.806, 0.9736], ["O", 0.3526, 0.5353, 0.6436], ["La", 0.5614, 0.4523, 0.6729], ["Si", 0.0953, 0.3751, 0.5771], ["Si", 0.1016, 0.1332, 0.7301], ["Si", 0.6474, 0.7524, 0.7115], ["O", 0.8542, 0.0903, 0.5085], ["O", 0.1358, 0.0004, 0.7129], ["La", 0.8125, 0.1117, 0.8079], ["O", 0.9674, 0.7833, 0.954], ["O", 0.4409, 0.4518, 0.9068], ["Si", 0.3065, 0.4059, 0.6307], ["La", 0.7767, 0.9629, 0.5803], ["O", 0.8189, 0.6189, 0.5332], ["La", 0.3745, 0.6814, 0.7269], ["O", 0.6619, 0.2651, 0.8617], ["O", 0.6503, 0.9354, 0.7879], ["O", 0.7386, 0.264, 0.4731], ["O", 0.4373, 0.8265, 0.5188], ["O", 0.9378, 0.7291, 0.7556], ["O", 0.6107, 0.5738, 0.5092], ["La", 0.1521, 0.7087, 0.9073], ["Si", 0.0862, 0.9632, 0.836], ["O", 0.4761, 0.4452, 0.4612], ["Si", 0.0638, 0.7612, 0.7749], ["O", 0.0917, 0.0814, 0.5099], ["O", 0.1576, 0.6658, 0.987], ["O", 0.2897, 0.159, 0.5468], ["O", 0.0529, 0.1952, 0.6878], ["La", 0.7705, 0.6959, 0.9309], ["O", 0.8879, 0.3919, 0.4388], ["O", 0.6527, 0.7821, 0.5463], ["O", 0.2012, 0.4357, 0.7973], ["O", 0.109, 0.1274, 0.4255], ["O", 0.7503, 0.1448, 0.7363], ["O", 0.7395, 0.7541, 0.4752], ["Si", 0.6131, 0.1764, 0.7417], ["La", 0.8521, 0.0101, 0.693], ["Si", 0.3288, 0.7337, 0.5107], ["O", 0.4769, 0.2592, 0.9504], ["O", 0.2263, 0.7361, 0.5441], ["O", 0.4739, 0.3663, 0.8205], ["O", 0.4157, 0.492, 0.7213], ["O", 0.116, 0.6572, 0.8019], ["O", 0.3483, 0.6163, 0.7935], ["O", 0.9001, 0.2738, 0.8289], ["La", 0.8396, 0.3557, 0.8891], ["O", 0.4777, 0.9519, 0.9134], ["La", 0.3624, 0.9577, 0.8511], ["O", 0.1503, 0.8718, 0.8659], ["Si", 0.7214, 0.1438, 0.4996], ["O", 0.2034, 0.2114, 0.7501], ["O", 0.5347, 0.822, 0.7343], ["La", 0.8724, 0.4246, 0.514], ["Si", 0.8116, 0.6414, 0.8455], ["Si", 0.8812, 0.5034, 0.6818], ["O", 0.2165, 0.3498, 0.6644], ["O", 0.6019, 0.1948, 0.7909], ["Si", 0.1274, 0.3621, 0.9243], ["O", 0.2576, 0.2993, 0.9244], ["O", 0.0489, 0.8871, 0.7963], ["O", 0.1811, 0.068, 0.8286], ["O", 0.9711, 0.9471, 0.4595], ["La", 0.4732, 0.2126, 0.5664], ["O", 0.4661, 0.7761, 0.5944], ["O", 0.5798, 0.7341, 0.9162], ["O", 0.7103, 0.5684, 0.8693], ["O", 0.5386, 0.0563, 0.7318], ["Si", 0.4658, 0.8148, 0.9256], ["O", 0.3536, 0.4303, 0.9806]]}, "definitions": "The barrier for holes is the channel's valence edge less the insulator's, and that for electrons is the insulator's conduction edge less the channel's. By our own rule, the glass's valence edge passes over one filled level for every 20 anions, which in oxides usually puts it 0.2 to 0.7 eV under the highest, and with nitrogen can put it further. Its conduction edge passes over up to as many empty levels that are spread over fewer than ten atoms.", "run_times": ["r²SCAN and HSE06 on the channel's crystal in our DFT code (8 atoms): 44 s on 16 vCPUs (Intel Xeon).", "melt, quench and vibrations of the glass with PET-MAD, 6 runs (112 atoms): 1,949 to 2,708 s each on 4 vCPUs (AMD EPYC).", "r²SCAN relaxation of the glass in our DFT code, 6 runs (112 atoms): 209 to 543 s each on 16 vCPUs (AMD EPYC).", "levels of the glass in our DFT code, once with HSE06 and twice with dielectric-dependent PBE0, 6 runs (112 atoms): 307 to 638 s each on 16 vCPUs (AMD EPYC).", "melt and quench of the insulator on the channel with PET-MAD, 10 runs (230 atoms): 713 to 1,397 s each on 16 vCPUs (AMD EPYC).", "r²SCAN relaxation of the stack in our DFT code, 10 runs (230 atoms): 295 to 746 s each on 16 vCPUs (AMD EPYC, Intel Xeon)."]}